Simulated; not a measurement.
{"formula": "VSnSb", "space_group": "Fmmm", "property": "electric field gradients and quadrupole couplings", "method": {"name": "r²SCAN", "program": "dft", "known_error": "In our tests on 74 crystals, none a known magnet or with a U, 83 quadrupole couplings lay typically 10% from the measured ones, but small ones can be far off, and in four salts with nearly degenerate d orbitals Fe's Mössbauer splittings were mostly 1.6 to 3 times too large."}, "notes": ["The gradients are for atoms at rest. Vzz is the tensor's principal value of largest size. A coupling is the size of eQVzz/h, for the isotope's tabulated quadrupole moment Q (Stone, IAEA, INDC(NDS)-0833, 2021).", "Spin–orbit coupling is left out, which can move the gradients at and beside Sn and Sb. In our tests it moved some heavy elements' by next to nothing, and Bi's in Bi₂Se₃ by over half.", "The gradients are those of the magnetic state, whose order, uneven filling of the orbitals or slight distortion can give a site a gradient or an asymmetry that the structure's symmetry forbids. Where it makes a site's atoms differ, the largest is given. An NQR line leaves out the hyperfine field of that order, which would split it.", "The remaining notes are on the crystal's structure and ground state.", "r²SCAN puts grey tin, the reference for Sn, about 0.1 eV per atom too far below white tin, the metal (against the real difference in Mehl et al., arXiv:2010.07168). So a metal's formation energy can be about 0.1 eV too high for each Sn atom, as our fit to measured intermetallics also finds, with a wide scatter. That changes its energy above the hull only where elemental Sn is a competing phase.", "r²SCAN can give a metal moments that are too large, or that the real one lacks, and can choose the wrong order.", "r²SCAN's large moments on V made several metals' volumes over 5% too large in our tests."], "caution": "Some of these results are doubtful; see the notes after them.", "structure": {"cell": {"a": 5.588, "b": 9.225, "c": 9.669}, "sites": [["V", "8f", 0.25, 0.25, 0.25], ["Sn", "8h", 0, 0.1574, 0], ["Sb", "8i", 0, 0, 0.3466]], "relaxed_in": "r²SCAN", "starting_structure": "a calculated one, made by putting other elements into a structure from the Materials Project or the Crystallography Open Database and relaxing it with the learned potential PET-OMat"}, "values": {"sites": {"V": {"Vzz_1e21_V_per_m2": -2.31, "asymmetry": 0.54, "isotope": "51V", "quadrupole_coupling_size_MHz": 2.9, "highest_NQR_line_MHz": 0.603}, "Sn": {"Vzz_1e21_V_per_m2": -13.0, "asymmetry": 0.65}, "Sb": {"Vzz_1e21_V_per_m2": 13.5, "asymmetry": 0.96, "Vzz_axis": "along c (towards a neighbouring Sb)", "isotope": "121Sb", "quadrupole_coupling_size_MHz": 177, "highest_NQR_line_MHz": 47.2}}}, "ground_state": {"method": "r²SCAN", "program": "dft", "energy_above_hull_meV_per_atom": 68, "magnetic_order": "antiferromagnetic"}, "notes_on_the_results": {"notes": ["By Löwdin's projections, Sb's p orbital along the axis of Vzz holds 1.02 electrons, and the two across it 1.18 each on average. These counts move charge from anions to cations, so they compare only between sites with like neighbours, and to about 0.03 electron. In our tests an imbalance of under 0.2 electron followed the gradient poorly.", "At V and Sn, a coarser mesh of k-points may change the gradient by up to a quarter, or by 0.04 × 10²¹ V/m² where it is small.", "Where the asymmetry is near 1, Vzz's sign and axis say little."]}, "run_times": {"this_property": ["r²SCAN single point with electric field gradients, 2 runs (12 atoms, spin-polarised): 34 s (360 k-points) and 74 s (800 k-points) on 16 vCPUs (AMD EPYC).", "r²SCAN single point (12 atoms, 360 k-points, spin-polarised): 45 s on 16 vCPUs (AMD EPYC).", "Together these used 41 vCPU-minutes."]}}